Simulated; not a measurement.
{"formula": "FeAl3", "space_group": "Cmcm", "property": "orbital make-up of the electronic states", "method": {"name": "r²SCAN, with Löwdin's projections of the states", "program": "our DFT code", "known_error": "In our tests on 61 crystals, our DFT code and VASP agreed within 0.05 eV on a centre and 1 point on a share nine times in ten, but another choice of orbitals often changes a share by 10 to 60% of itself, and typically moves a centre by 0.1 eV, or by 0.3 for an early metal's d and 0.7 for a metal's p."}, "notes": ["Our DFT code projects the states on free atoms' orbitals, made orthogonal by Löwdin's method, and our own script averages over energy, so counts and shares are approximate.", "A shell's centre is the mean energy of the middle 80% of its filled states, over all its element's atoms, and its marks are the means around their 10% and 90% points. Its count includes its share of the bonds, so a formally empty shell has one too.", "Energies are from the Fermi level, and states are counted down to −12 eV, or −17 for Al 3p. A shell may have gaps between its marks, so its centre is a mean and needn't be a level. Weight in a distant band can pull a mark far out, and the centre too.", "Densities of states are of both spins, and are converged to about 5%, except beside narrow peaks and in dips. Those at the Fermi level are averaged over about 0.1 eV, so beside a steep edge they take in its tail.", "The rest of the states lies in shells that aren't named, such as most elements' outer s, or in no orbital, as between the atoms. Most metals' empty p shells aren't projected on, so their neighbours' counts and shares take in part of that weight.", "The remaining notes are on the crystal's structure and ground state.", "The crystal's structure is within 0.1 Å of space group P6_3/mmc.", "r²SCAN puts the magnetic metals Cr, Fe and Co too low in energy beside many of their compounds, so one that has been made can seem unstable, most of all where that element is among its competing phases.", "r²SCAN can give a metal moments that are too large, or that the real one lacks, and can choose the wrong order."], "caution": "The crystal's structure or ground state is in some doubt; see the notes after the results.", "values": {"filled_shells": {"Fe 3d": {"electrons_per_atom": 7.2, "centre_eV": -1.54, "lower_mark_eV": -3.4, "upper_mark_eV": -0.5}, "Al 3p": {"electrons_per_atom": 2.2, "centre_eV": -3.93, "lower_mark_eV": -8.2, "upper_mark_eV": -0.9}}, "states_at_the_fermi_level_per_eV_per_atom": 0.34, "mean_states_per_eV_per_atom_in_ranges_from_the_fermi_level": {"−1.5 to 0 eV": 0.89, "−0.3 to 0 eV": 0.35, "0 to 0.3 eV": 0.32, "0 to 1.5 eV": 0.24}, "shares_at_the_fermi_level_percent": {"Fe 3d": 59, "Al 3p": 32, "the rest": 9}, "states_at_the_fermi_level_per_eV_per_atom_of_its_element": {"Fe 3d": 0.79, "Al 3p": 0.15}}, "structure": {"cell": {"a": 4.135, "b": 7.071, "c": 7.699}, "sites": [["Fe", "4c", 0, 0.1645, 0.25], ["Al", "4c", 0, 0.4995, 0.25], ["Al", "8f", 0, 0.1669, 0.5771]], "relaxed_in": "r²SCAN", "starting_structure": "a calculated one from the Alexandria database"}, "ground_state": {"method": "r²SCAN", "program": "our DFT code", "energy_above_hull_meV_per_atom": 28, "magnetic_order": "antiferromagnetic"}, "notes_on_the_results": {"notes": ["Within 1.5 eV of the Fermi level the density of states, per eV and atom and averaged over about 0.1 eV, is highest (1.37) at −0.90 eV. It stays above half of that from −1.98 to −0.38 eV, which reaches beyond those 1.5 eV. Within 1.5 eV of the Fermi level it is lowest (0.11) at +0.85 eV.", "The remaining notes are on the crystal's structure and ground state.", "The crystal's relaxation moved far from the starting structure.", "The crystal's relaxation began in space group Pnma with 16 atoms in the primitive cell, and ended within 0.03 Å of the higher symmetry of space group Cmcm.", "Another structure of this formula, one built by analogy with a form of FeGa₃, in space group P4_2/mnm, lies 9 meV per atom below the crystal."]}, "run_times": {"this_property": ["Our DFT code, r²SCAN single point with density of states (16 atoms, 225 k-points, 1,440-point k-mesh for the density of states, spin-polarised): 1.8 min on 16 vCPUs (AMD EPYC)."]}}